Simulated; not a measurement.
{"formula": "SrCa2BiN", "space_group": "P4/mmm", "property": "Bader charges", "method": {"name": "r²SCAN+rVV10, with Bader's analysis of the density", "program": "our DFT code", "known_error": "In our tests on over 100 crystals, our DFT code's and VASP's mean charges of an element differed by 0.01 e in the median, and by about 0.3 e at most, in perchlorates, where our DFT code's match a calculation with all the electrons."}, "notes": ["A Bader charge is not an oxidation state: in a salt it's usually smaller, and in an alloy it also counts how the atoms share the space.", "Our own script averages the atoms' charges, and gives any maximum of the density on a bond between two like atoms of a non-metal or metalloid to those atoms.", "The values leave out spin–orbit coupling.", "The remaining notes are on the crystal's structure and ground state.", "The ground state's two gaps alone don't show whether spin–orbit coupling has inverted the bands.", "Without spin–orbit coupling, the gap in r²SCAN+rVV10 of a compound of Pb, Bi or Po can be far wider than the real one, as it is in PbTe and Bi₂Te₃.", "With spin–orbit coupling a gap in r²SCAN+rVV10 is usually too narrow, unless the bands are inverted, so it needn't be nearer the real one than the gap without."], "structure": {"cell": {"a": 4.905, "c": 5.155}, "sites": [["Sr", "1a", 0, 0, 0], ["Ca", "2e", 0, 0.5, 0.5], ["Bi", "1c", 0.5, 0.5, 0], ["N", "1b", 0, 0, 0.5]], "relaxed_in": "r²SCAN+rVV10", "starting_structure": "a calculated one from the Alexandria database"}, "values": {"mean_charges_e": {"Sr": 1.34, "Ca": 1.39, "Bi": -2.05, "N": -2.06}, "mean_basin_volumes_Å3": {"Sr": 19.0, "Ca": 14.9, "Bi": 54.4, "N": 20.8}}, "ground_state": {"method": "r²SCAN+rVV10", "program": "our DFT code", "energy_above_hull_meV_per_atom": 20, "magnetic_order": "none"}, "run_times": {"this_property": ["Our DFT code, r²SCAN+rVV10 single point with Bader charges (5 atoms, 320 k-points): 8 s on 4 vCPUs (AMD EPYC)."]}}